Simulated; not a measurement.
{"formula": "LiInS2", "space_group": "Pna2_1", "property": "relaxed structure and ground state", "method": {"name": "B3LYP", "program": "dft", "in_general": "The crystal is relaxed with density functional theory in a plane-wave PAW code, using B3LYP, a hybrid functional that was fitted to molecules, with a fifth of exact exchange, with spin. DFT starts from a learned potential's guess (PET-MAD or PET-OMat) where that lies near the starting structure, and from the starting structure too where the guess goes far. A few collinear magnetic orders are tried wherever a moment survives, and the relaxation keeps the starting symmetry unless such an order lowers it. All this is at 0 K, for perfectly ordered crystals, without zero-point energy, spin–orbit coupling, a Hubbard U or long-range dispersion forces. Here r²SCAN relaxes each crystal first and searches its magnetic orders. B3LYP then relaxes it again on a coarser k-mesh, and its energy is corrected to the usual mesh by the change that r²SCAN shows between the two. In HSE06, where we tested it, that leaves an error of about 2 meV per atom in an insulator, and up to 20 in a metal. Where both functionals give a crystal no moments and a gap of over 0.15 eV, and r²SCAN shows that the coarser mesh displaces its structure, that is corrected in the same way."}, "values": {"volume_Å3_per_atom": 23.75, "density_g_per_cm3": 3.25, "formation_energy_eV_per_atom": -1.157, "band_gap_eV": 3.47, "least_direct_gap_eV": 3.47, "magnetic_order": "none"}, "structure": {"cell": {"a": 7.015, "b": 8.182, "c": 6.622}, "sites": [["Li", "4a", 0.086, 0.1249, 0], ["In", "4a", 0.0808, 0.6255, 0.0016], ["S", "4a", 0.0807, 0.6274, 0.3798], ["S", "4a", 0.0838, 0.1235, 0.3753]], "relaxed_in": "B3LYP", "starting_structure": "a measured one from the Crystallography Open Database", "before_relaxation": {"space_group": "Pna2_1", "cell": {"a": 6.887, "b": 8.05, "c": 6.474}, "sites": [["Li", "4a", 0.0912, 0.1121, 0], ["In", "4a", 0.0805, 0.6256, 0.0119], ["S", "4a", 0.0802, 0.6296, 0.3923], ["S", "4a", 0.0842, 0.1263, 0.3862]]}}, "measured": ["Measured at an unlisted temperature: a = 6.887 Å, b = 8.050 Å and c = 6.474 Å (Doklady Akademii Nauk SSSR 280, 398, 1985; COD 1508502). The relaxed volume is 5.9% larger. In the measured cell, the relaxed fractional coordinates put every atom within 0.13 Å of its measured place."], "notes_on_the_results": {"notes": ["Relaxed LiInS₂: space group Pna2_1, 16 atoms in the primitive cell, 23.75 Å³ per atom, 3.25 g/cm³", "Neighbours: Li has 4 S (2 at 2.47, 1 at 2.49 and 1 at 2.50 Å) [LiS₄ tetrahedron]. In has 4 S (1 at 2.49 and 3 at 2.50 Å) [InS₄ tetrahedron]. S1 has 2 Li at 2.47 Å and 2 In at 2.49 and 2.50 Å. S2 has 2 Li at 2.49 and 2.50 Å and 2 In at 2.50 Å.", "Formation energy: −1.157 eV per atom, from bcc Li (space group Im-3m), tetragonal In (space group I4/mmm) and orthorhombic S₈ (space group Fddd).", "Magnetism: no moments.", "r²SCAN had relaxed the crystal to 22.90 Å³ per atom.", "Band gap (B3LYP): 3.47 eV, direct, at Γ. On this structure r²SCAN's gap is 2.63 eV, and direct."]}, "run_times": {"this_calculation": ["r²SCAN single point, 4 runs (16 atoms): from 7 s (3×3×3 k-mesh) to 23 s (36 k-points, spin-polarised) on 4 vCPUs, summing to 66 s.", "r²SCAN relaxation (16 atoms, 36 k-points, 4 steps): 15 s on 4 vCPUs (AMD EPYC 9R45).", "B3LYP relaxation (16 atoms, 3×3×3 k-mesh, 5 steps): 35 s on 16 vCPUs (AMD EPYC).", "r²SCAN single point with band energies (16 atoms, 36 k-points, bands at 66 k-points): 26 s on 16 vCPUs (AMD EPYC).", "r²SCAN single point with band energies (16 atoms, 36 k-points, bands at 4 k-points): 10 s on 4 vCPUs (AMD EPYC).", "B3LYP single point (16 atoms, 36 k-points): 17 s on 16 vCPUs (AMD EPYC).", "Together these used 27 vCPU-minutes."]}}